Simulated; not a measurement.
{"formula": "Pb3SnTe4", "space_group": "P4/mmm", "property": "a calculation that gave no result", "of": {"calculation": "band gap's change with temperature"}, "method": {"name": "the non-adiabatic theory of Allen, Heine and Cardona, with r²SCAN's electrons and harmonic phonons from displaced atoms in a supercell", "program": "VASP 6.6.1, and our DFT code for the ground state and the response to a field"}, "notes": ["The remaining notes are on the crystal's structure and ground state.", "Without spin–orbit coupling, the gap in r²SCAN+rVV10 of a compound of Pb, Bi or Po can be far wider than the real one, as it is in PbTe and Bi₂Te₃.", "With spin–orbit coupling a gap in r²SCAN+rVV10 is usually too narrow, so it needn't be nearer the real one than the gap without."], "structure": {"cell": {"a": 4.563, "c": 12.904}, "sites": [["Pb", "1a", 0, 0, 0], ["Pb", "2h", 0.5, 0.5, 0.2508], ["Sn", "1b", 0, 0, 0.5], ["Te", "1c", 0.5, 0.5, 0], ["Te", "1d", 0.5, 0.5, 0.5], ["Te", "2g", 0, 0, 0.2534]], "relaxed_in": "r²SCAN+rVV10", "starting_structure": "a calculated one from the Materials Project"}, "ground_state": {"method": "r²SCAN+rVV10", "program": "our DFT code", "energy_above_hull_meV_per_atom": 5, "magnetic_order": "none"}, "notes_on_the_results": {"notes": ["In r²SCAN it has an imaginary phonon, of 5i meV, at Γ, so there are no harmonic vibrations to average over. So soft a mode depends on the functional and the meshes, and needn't mean that the crystal distorts.", "The vibrations are calculated without rVV10, in the cell that was relaxed with it, so this may come from the calculation and not from the crystal."]}, "run_times": {"this_calculation": ["Our DFT code, r²SCAN single point (8 atoms, 128 k-points): 6 s on 4 vCPUs (AMD EPYC).", "Our DFT code, r²SCAN DFPT permittivity and Born charges with their ground state (8 atoms, 128 k-points, 1,024-point k-mesh for the density and further k-points of its own for the field's response): 58 s on 16 vCPUs (AMD EPYC).", "The learned potential PET-OMAD, relaxation, and quasi-harmonic phonons in supercells (8-atom unit cell): 2.8 min on 4 vCPUs (AMD EPYC)."]}}